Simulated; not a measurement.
{"material": "P6₃/mmc Co(0001) on Pm-3n V₃Si(111)", "family": "joints between two conductors", "design": {"substrate": "V3Si", "film": "Co", "fit": 1}, "method": "One abrupt interface between two stoichiometric slabs in vacuum, at 0 K, with the film strained to the substrate. Indices are on the axes of each space group's standard setting. Each crystal was relaxed beforehand in r²SCAN+rVV10 in VASP. The learned potential PET-MAD ranked its faces and endings, and with D3 chose the arrangement, and but for magnetic metals and some other magnets set the film's thinning and inner displacements and each slab's far face, which DFT holds as they are. r²SCAN+rVV10 in our DFT code (PAW, 480 eV, dipole correction) relaxed up to 6 Å on each side of the interface, and the same atoms of each slab alone, for up to three pairs of endings. The values are those of the pair with the highest work of separation less the cost of its two cuts, which is the potential's less what the bare slabs gain in DFT.", "check_against_measurements": {"summary": "The works were compared with published values for 30 pairs. The 6 pairs of solid elements, whose values rest on estimated surface energies, were 0.27 J/m² off (root mean square), but the 24 of a metal on a carbide, nitride or boride, mostly measured as liquid drops and then raised by 28% (the median by which the solid metals' calculated surface energies exceed their liquids' measured surface tensions), were 1.3 J/m² too high on average, and their differences hardly beat predicting none (1.15 against 1.26 J/m²). The work functions of 41 faces, nearly all of elements, were 0.31 eV off, and 0.11 eV too low on average. Works between other compounds, and the distance, are unchecked. About a fifth of the library was added after this comparison: most of its magnets, ordered alloys and semimetals, every crystal of over 24 atoms, and those with Pr, Nd or a noble gas.", "properties": {"work of separation": {"bar": "missed, with an error in a change of 1.18 J/m², against a bar of 0.45 and 1.44 for predicting no change", "least_change_taken_as_resolved": "1.45 J/m²"}, "contact potential": {"bar": "missed, with an error in a change of 0.41 eV, against a bar of 0.30 and 0.82 for predicting no change", "least_change_taken_as_resolved": "0.45 eV"}}}, "warnings": ["V₃Si is taken to have no magnetic order, and so has no spin here, whether or not r²SCAN would give it a moment.", "Nothing tests how far the two crystals would react in time, or whether this interface could be grown. Other faces, endings or oxygen contents can give very different values."], "substrate": {"formula": "V3Si", "space_group": "Pm-3n", "lattice_lengths_A": [4.673, 4.673, 4.673], "face": "(111)", "cells_in_the_ending": 1, "outer_planes_before_relaxing": "Si, V₃ at 0.7 Å, Si at 1.3 Å, V₃ at 2.0 Å", "on_the_relaxed_bare_face": "each element's outermost atom lies at a depth of 0.0 Å for Si and 0.6 Å for V", "bare_work_function_eV": 4.09}, "film": {"formula": "Co", "space_group": "P6_3/mmc", "lattice_lengths_A": [2.466, 2.466, 4.003], "face": "(0001)", "cells_in_the_ending": 1, "outer_planes_before_relaxing": "Co, Co at 2.0 Å", "note": "The lattice lengths are the unstrained crystal's, and the bare levels the strained film's.", "bare_work_function_eV": 5.0}, "fit": "7 cells of Co(0001) on 1 of V₃Si(111), with [1-540] along [10-1], in 37.8 Å² and 78 atoms; the film is strained by +1.3% and +1.3% in the plane and −1.4% along its normal", "values": {"work_of_separation_J_per_m2": 4.41, "shortest_distance_across_A": 2.34, "contact_potential_eV": 0.91}, "standard_errors": {"work_of_separation_J_per_m2": 0.02, "contact_potential_eV": 0.09, "shortest_distance_across_A": 0.02}, "definitions": {"work_of_separation_J_per_m2": "The energy to part the interface into two relaxed slabs, with the film still strained.", "shortest_distance_across_A": "The shortest distance between an atom of the substrate and one of the film.", "contact_potential_eV": "The film's work function less the substrate's, on the bare faces that join.", "standard_errors": "Rough allowances for tied endings, a field in a slab, charge in r²SCAN's bands or a semimetal's gap on the k-mesh. They aren't statistical, and leave out the method's own error."}, "search": ["the learned potential PET-MAD, with D3's dispersion, relaxed 64 placings of 2 pairs of endings, and has a work of separation of 5.12 J/m² for this one", "V₃Si ends, before relaxing and in one cell of its face, in Si, V₃ at 0.7 Å, Si at 1.3 Å, V₃ at 2.0 Å", "Co ends, before relaxing and in one cell of its face, in Co, Co at 2.0 Å", "the potential has no spin, and was given Ni in place of Co", "in the search, ferromagnetic Co kept its bulk's structure throughout"], "other_endings": ["in the same DFT with V₃Si ending in V₃, Si at 0.7 Å, V₃ at 1.3 Å, Si at 2.0 Å, which ranks 0.04 J/m² behind: contact potential +1.09 eV and work of separation 4.38 J/m², with a bare work function of 3.91 eV for V₃Si and Co–V nearest across (its joined cell's furthest atom, of Co, moved 0.68 Å)", "another pair of endings ties with the first, in this ranking or in the potential's alone, so its values could have come first"], "bonding": "shortest distance across 2.34 Å (Co–Si, the film's atom first); contacts within 1.17 times their covalent radii and 0.7 Å of both atoms' shortest: Co–Si 23.8 per nm² at 2.34–2.74 Å, Co–V 47.6 per nm² at 2.39–3.06 Å", "structure": {"cell_A": [[6.609, 0.0, 0.0], [-3.305, 5.724, 0.0], [0.0, 0.0, 35.84]], "symbols": "V V V Si V V V Si V V V Si V V V Si V V V Si V V V Si V V V Si V V V Si V V V Si Co Co Co Co Co Co Co Co Co Co Co Co Co Co Co Co Co Co Co Co Co Co Co Co Co Co Co Co Co Co Co Co Co Co Co Co Co Co Co Co Co Co", "substrate_atoms": 36, "positions_from_the_learned_potential_A": [[4.19, 3.16, 6.73], [1.76, 2.04, 6.73], [3.94, 0.5, 6.73], [-0.0, 3.81, 7.33], [2.55, 4.22, 7.89], [1.67, 0.1, 7.89], [5.68, 1.4, 7.89], [3.3, 1.91, 8.72], [0.87, 5.25, 9.24], [-1.68, 3.85, 9.25], [0.81, 2.34, 9.25], [3.3, 5.72, 9.93], [2.47, 0.46, 10.63], [4.97, 1.91, 10.63], [2.47, 3.36, 10.63], [-0.0, 3.82, 11.26], [0.83, 1.43, 11.94], [4.96, -0.0, 11.94], [4.13, 4.29, 11.94], [3.3, 1.91, 12.62], [-0.83, 2.38, 13.28], [1.66, 3.82, 13.27], [-0.83, 5.25, 13.27], [0.0, 0.0, 13.96], [4.13, 3.35, 14.63], [1.65, 1.9, 14.63], [4.14, 0.48, 14.63], [0.0, 3.82, 15.27], [2.42, 4.26, 15.91], [-1.58, 5.69, 15.91], [-0.82, 1.51, 15.91], [3.31, 1.91, 16.64], [0.66, 5.28, 17.3], [-1.59, 3.66, 17.3], [0.94, 2.52, 17.3], [0.01, 0.0, 17.61], [5.67, 1.09, 29.11], [1.9, 5.45, 27.14], [5.67, 1.09, 25.17], [1.9, 5.45, 23.2], [5.67, 1.09, 21.22], [1.9, 5.45, 19.25], [0.48, 5.18, 29.11], [0.01, 3.82, 27.14], [0.48, 5.18, 25.17], [0.01, 3.82, 23.2], [0.48, 5.18, 21.22], [0.01, 3.82, 19.25], [3.31, 1.91, 29.11], [2.84, 0.55, 27.14], [3.31, 1.91, 25.17], [2.84, 0.55, 23.2], [3.31, 1.91, 21.22], [2.84, 0.55, 19.25], [-1.41, 3.54, 29.11], [4.73, 2.18, 27.14], [-1.41, 3.54, 25.17], [4.73, 2.18, 23.2], [-1.41, 3.54, 21.22], [4.73, 2.18, 19.25], [1.43, 0.27, 29.11], [-2.35, 4.63, 27.14], [1.43, 0.27, 25.17], [-2.35, 4.63, 23.2], [1.43, 0.27, 21.22], [-2.35, 4.63, 19.25], [0.95, 2.73, 29.11], [0.48, 1.36, 27.14], [0.95, 2.73, 25.17], [0.48, 1.36, 23.2], [0.95, 2.73, 21.22], [0.48, 1.36, 19.25], [2.84, 4.36, 29.11], [2.37, 3.0, 27.14], [2.84, 4.36, 25.17], [2.37, 3.0, 23.2], [2.84, 4.36, 21.22], [2.37, 3.0, 19.25]], "relaxed_positions_A": [[4.19, 3.16, 6.73], [1.76, 2.04, 6.73], [3.94, 0.5, 6.73], [-0.0, 3.81, 7.33], [2.55, 4.22, 7.89], [1.67, 0.1, 7.89], [5.68, 1.4, 7.89], [3.3, 1.91, 8.72], [0.87, 5.25, 9.24], [-1.68, 3.85, 9.25], [0.81, 2.34, 9.25], [3.3, 5.72, 9.93], [2.47, 0.46, 10.63], [4.97, 1.91, 10.63], [2.47, 3.36, 10.63], [-0.0, 3.82, 11.26], [0.83, 1.43, 11.94], [4.96, 0.0, 11.94], [4.13, 4.29, 11.94], [3.31, 1.91, 12.62], [-0.84, 2.37, 13.3], [1.67, 3.82, 13.29], [-0.84, 5.27, 13.3], [0.0, 0.0, 13.96], [4.14, 3.37, 14.63], [1.63, 1.9, 14.63], [4.15, 0.46, 14.63], [0.0, 3.82, 15.27], [2.45, 4.26, 15.97], [-1.6, 5.72, 15.97], [-0.84, 1.48, 15.97], [3.31, 1.91, 16.63], [0.78, 5.26, 17.28], [-1.64, 3.77, 17.28], [0.87, 2.42, 17.28], [0.0, 0.01, 17.76], [5.67, 1.09, 29.18], [1.9, 5.45, 27.2], [5.67, 1.09, 25.23], [1.9, 5.43, 23.26], [5.6, 1.11, 21.32], [1.83, 5.37, 19.53], [0.48, 5.18, 29.18], [0.01, 3.82, 27.2], [0.48, 5.18, 25.23], [0.01, 3.81, 23.25], [0.35, 5.2, 21.25], [0.01, 3.82, 19.24], [3.31, 1.91, 29.18], [2.84, 0.55, 27.2], [3.31, 1.91, 25.23], [2.87, 0.57, 23.27], [3.31, 1.91, 20.86], [2.49, 0.62, 18.7], [-1.41, 3.54, 29.18], [4.73, 2.18, 27.2], [-1.41, 3.54, 25.23], [4.69, 2.19, 23.27], [-1.37, 3.42, 21.25], [4.84, 1.85, 18.69], [1.42, 0.27, 29.18], [-2.35, 4.63, 27.2], [1.42, 0.27, 25.23], [-2.34, 4.65, 23.26], [1.47, 0.33, 21.32], [-2.25, 4.63, 19.53], [0.95, 2.73, 29.18], [0.48, 1.36, 27.2], [0.95, 2.73, 25.23], [0.45, 1.37, 23.26], [1.04, 2.83, 21.26], [0.44, 1.47, 19.53], [2.84, 4.36, 29.18], [2.37, 3.0, 27.2], [2.84, 4.36, 25.23], [2.37, 2.96, 23.27], [2.86, 4.3, 21.32], [2.6, 3.26, 18.7]], "largest_force_eV_per_A": 0.063}, "run_times": ["structure search with the learned potential PET-MAD and D3 (78 atoms): 146 s on 16 vCPUs (AMD EPYC).", "r²SCAN+rVV10 relaxation of a slab in our DFT code, 5 runs (36 to 78 atoms): 80 to 3,311 s each on 16 vCPUs (Intel Xeon).", "r²SCAN+rVV10 single point of a slab in our DFT code, 5 runs (36 to 78 atoms): 51 to 1,384 s each on 16 vCPUs (AMD EPYC, Intel Xeon)."]}